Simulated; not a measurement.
{"formula": "Cd2ZnSe2S", "space_group": "Cmc2_1", "property": "point defect", "of": {"defect": "Tm on Cd's site"}, "method": {"name": "r²SCAN+rVV10 supercell at one k-point, searched from several starting structures in PBEsol, corrected for its size, and set against HSE06's band edges, with the 4f electrons of Tm held in the core, as many as Tm³⁺ has", "program": "VASP 6.6.1, with our DFT code for the band edges and the permittivity, and pydefect 0.10.1 for the correction", "known_error": "This sort of defect wasn't checked systematically, but donors' levels deeper than 0.1 eV were 0.4 eV from measured ones on average, and anion vacancies' 0.6 eV; any level at which the 4f shell of Tm gains or loses an electron is missing, and so is any charge that needs one; formation energies were 0.5 eV off for Schottky and Frenkel pairs, nearly all in halides, and a like calculation of neutral oxygen vacancies was 0.8 eV off."}, "notes": ["Charges from +1 to −1 were calculated, in a supercell of 48 atoms whose images lie 9.8 Å apart. There, at one mean-value k-point, away from Γ, VASP relaxed ten defect structures with PBEsol, and then, with r²SCAN+rVV10, the best at each charge that the defect held. A relaxation stops, often at its first step in the second functional, once it is predicted to gain under 4 meV more in the first or 8 meV in the second, and that gain is counted. One that runs out of steps may have up to 50 meV left. The size correction (after Kumagai and Oba) uses a static permittivity of 9.2 to 9.8 by axis.", "Only the nearest neighbours are listed, so longer bonds may be left out.", "The remaining notes are on the crystal's structure and ground state.", "The gap in r²SCAN+rVV10 is typically 20 to 30% too narrow, by our tests."], "caution": "Some of these results are doubtful; see the notes after them.", "structure": {"cell": {"a": 12.505, "b": 7.166, "c": 6.708}, "sites": [["Cd", "8b", 0.1588, 0.1754, 0], ["Zn", "4a", 0, 0.3515, 0.4833], ["Se", "8b", 0.1557, 0.1793, 0.6059], ["S", "4a", 0, 0.3563, 0.1348]], "relaxed_in": "r²SCAN+rVV10", "starting_structure": "a calculated one from the Alexandria database"}, "values": {"stable_charges": null, "transition_levels": null, "formation_energy_with_fermi_level_at_valence_band_top_eV": null, "formation_energy_with_fermi_level_in_mid_gap_eV": null}, "ground_state": {"method": "r²SCAN+rVV10", "program": "our DFT code", "energy_above_hull_meV_per_atom": 22, "magnetic_order": "none"}, "notes_on_the_results": {"notes": ["The band edges are HSE06's, by our DFT code, 2.0 eV apart. Aligned by the mean electrostatic potential, HSE06's valence-band top lies 0.32 eV below r²SCAN+rVV10's, and its conduction-band bottom 0.25 eV above r²SCAN+rVV10's, whose gap is 1.46 eV with the supercell's settings. Unless it is said below, a deep level stays put while those edges move, so its depth changes by that edge's shift.", "The defect's levels aren't settled, since at a charge of −1 the whole cell rearranged. Started from the same rearrangement, the perfect supercell gains nothing that matters in PBEsol, so the rearrangement is the defect's own, and reaches too far for this cell.", "The study goes on without counting those runs of the defect, so none of the numbers below is settled. That leaves no calculated state at a charge of −1, though one there may be stable. It may lie far lower, so any formation energy below may be far too high, and any charge beyond those that were calculated is a guess. As the Fermi level rises through the gap, the defect's charge goes from +1 to 0. (+1/0) is shallow: no deeper state of its electron was found, and a hydrogen-like model with a calculated band mass of 0.14 free-electron masses binds it by roughly 0.021 eV.", "At a charge of +1, it has 1 S at 2.58 Å and 3 Se at 2.68 to 2.71 Å, where Cd had 1 S at 2.54 Å and 3 Se at 2.64 Å.", "Formation energy, not settled: 0.51 eV with the Fermi level in mid-gap (−0.50 eV at the valence-band top and 1.51 eV at the conduction-band bottom), under the conditions of growth that favour the defect most, with chemical potentials, counted from the elements at 0 K, of −3.42 eV for Tm and 0.00 eV for Cd, in equilibrium with elemental Cd, solid CdSe from the Materials Project, solid ZnS from the Materials Project, solid Tm₂S₃ from the Materials Project and solid ZnSe from the Materials Project. Where the energy is below zero, the defect would form until it had moved the Fermi level. The competing phases have Tm only as trivalent, so a real phase with another valence could raise the defect's least cost. These energies put the crystal 22 meV per atom above its competing phases of other formulas, which is within the functional's error, so it is taken as level with them, which narrows the chemical potentials' range or fixes them.", "At a charge of −1 at least one starting structure didn't settle, or rearranged the whole cell, and is left out. The 4f electrons of Tm are held in the core, so any band edge, level or trapping that they would bring is left out. At a charge of −1 the extra electrons spread widely from each of the search's usual starting structures that settled in PBEsol, whose conduction band lies too low. So four distorted starting structures were relaxed again at a k-point where that band lies 1.04 eV higher. The lowest structure that kept those electrons localised is the best at that charge back at the usual k-point, but its distortion reaches too far for this cell. A DX centre isn't ruled out.", "These further numbers aren't settled. A state at a charge of −1 isn't counted, since the whole cell rearranged. If it is counted, then by r²SCAN+rVV10's own states, at +1 and −1, the uncounted state at a charge of −1 misses being stable by 1.26 eV."]}, "run_times": {"this_property": ["Our DFT code, r²SCAN single point, 2 runs (12 atoms): 9 s (36 k-points) and 20 s (128 k-points) on 4 vCPUs (AMD EPYC).", "Our DFT code, r²SCAN single point with band energies, 3 runs (12 atoms, 36 k-points): from 10 s (bands at 4 k-points) to 27 s (bands at 57 k-points) on 4 vCPUs (AMD EPYC), summing to 47 s.", "Our DFT code, HSE06 single point (12 atoms, 36 k-points): 69 s on 16 vCPUs (AMD EPYC).", "Our DFT code, r²SCAN single point with band energies (12 atoms, 64 k-points, bands at 4 k-points): 20 s on 4 vCPUs (AMD EPYC).", "Our DFT code, r²SCAN DFPT Γ-point phonons, permittivity and Born charges with their ground state (12 atoms, 72 k-points, 6×6×6 k-mesh for the density and further k-points of its own for the field's response): 2.7 min on 16 vCPUs (AMD EPYC).", "pydefect, finite-size charge corrections, 11 runs: 2 to 3 s each on 4 vCPUs, summing to 27 s.", "Its runs, timed or not, include those on the perfect crystal, and any on an element, but not those behind its hull of competing phases."]}}